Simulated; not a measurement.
{"property": "how strain changes a point defect's energies", "host": "rock-salt TiN", "formula": "TiN", "defect": "Ru on a site of Ti", "symbol": "Ru_Ti", "method": "Plane-wave PAW DFT, in a supercell of 128 sites with 6×6×6 k-points, Methfessel–Paxton smearing of 0.2 eV and the defect's own symmetry, at 0 K and without vibrations, dispersion or spin–orbit coupling. It started on that site and was rattled and relaxed, and no other site was searched. PBEsol relaxed the atoms to 0.005 eV/Å without strain, and to 0.01 at each strain of the series. r²SCAN and RPBE each moved the atoms again, without strain. Each method has its own lattice and elastic constants, and its cutoff's middle is 510 eV in PBEsol, 570 eV in r²SCAN and 510 eV in RPBE. Each relaxed cell was searched for lower electronic states of that symmetry. A strained one starts from the unstrained structure and magnetic order, so another form may come lower under strain. Dipoles come from the stress less the perfect supercell's, averaged over the defect's own symmetry.", "known_error": "On about 4×4×4 k-points the main method (PBEsol, or RPBE in Fe, Co and Ni) missed 63 measured volumes of solutes and vacancies in elemental metals by just over 25% of their mean size on average, with every clear sign right, which narrowly fails a mark that was set beforehand. It was worst in iron and for both vacancies that were checked, whose contractions came out about twice the measured ones. No compound was checked. The series' departures from straight lines depend on the k-mesh, and are unsure.", "definitions": "Strain and stress are positive in tension. The conventional cell's a lies along x and its b in the plane of x and y, and tensors are listed as xx, yy, zz, yz, xz and xy. The elastic dipole is minus the formation energy's slope in the strain, with the atoms' chemical potentials fixed. The relaxation volume is that energy's slope in the pressure, where 1 Å³ is 6.24 meV/GPa. It's the crystal's change of volume at a fixed number of sites. An atom's listed neighbours are only its nearest, and may leave out bonds that are over about a tenth longer. Under biaxial strain the crystal is a film on the named plane with a free face, and under uniaxial stress a bar along the named direction with free sides, both by linear elasticity.", "notes": [], "host_crystal": {"space_group": "Fm-3m", "a_b_c_Å": {"PBEsol": [4.204, 4.204, 4.204], "r²SCAN": [4.232, 4.232, 4.232], "RPBE": [4.274, 4.274, 4.274]}, "volume_per_atom_Å3": {"PBEsol": 9.29, "r²SCAN": 9.47, "RPBE": 9.76}, "bulk_modulus_GPa": {"PBEsol": 301, "r²SCAN": 296, "RPBE": 262}, "elastic_constants_in_PBEsol_GPa": {"C11": 644, "C12": 129, "C44": 173}}, "structure_in_PBEsol": {"point_group_within_0.04_Å": "m-3m", "in_words": "One Ru has 6 N at 2.13 Å, and lies on a site of Ti, which in the perfect crystal has 6 neighbours at a mean 2.10 Å.", "nearest_atoms_Å": ["Ru 0.00 0.00 0.00", "N 2.13 0.00 0.00", "N 0.00 0.00 -2.13", "N 0.00 0.00 2.13", "N 0.00 -2.13 0.00", "N 0.00 2.13 0.00", "N -2.13 0.00 0.00"]}, "Bader_charges_and_volumes_in_PBEsol": "Ru +0.92 e and 11.8 Å³; the perfect host's N -1.73 e and 10.8 Å³; the perfect host's Ti +1.73 e and 7.8 Å³", "elastic_dipole_eV": {"PBEsol": [1.1, 1.1, 1.1, 0.0, 0.0, 0.0], "r²SCAN": [1.3, 1.3, 1.3, 0.0, 0.0, 0.0], "RPBE": [1.2, 1.2, 1.2, 0.0, 0.0, 0.0]}, "relaxation_volume_Å3": {"PBEsol": 0.6, "r²SCAN": 0.7, "RPBE": 0.8}, "slopes_of_the_formation_energy": {"meV_per_%_of_biaxial_strain": {"(0 0 1)": {"PBEsol": -17, "r²SCAN": -20, "RPBE": -19}}, "meV_per_%_of_strain_under_uniaxial_stress": {"[1 0 0]": {"PBEsol": -7, "r²SCAN": -8, "RPBE": -8}}}, "agreement_of_the_methods": "Each of the defect's volumes and slopes has 3 methods. Of the 3 that aren't close to zero, they agree on every sign, and their range is a median 15% of the largest size.", "series_in_PBEsol": {"hydrostatic_pressure": {"volume_change_%": [-1.5, 0.0, 1.5], "pressure_GPa": [4.67, 0.0, -4.36], "defect": {"change_in_formation_energy_meV": [17, 0, -16], "mean_distance_from_Ru_to_its_6_nearest_N_Å": [2.12, 2.13, 2.14]}}, "biaxial_strain_on_(0 0 1)": {"strain_%": [-2.0, -1.0, 0.0, 1.0, 2.0], "stress_GPa": [-16.43, -7.69, 0.0, 6.76, 12.67], "volume_change_per_unit_strain": 1.6, "defect": {"change_in_formation_energy_meV": [44, 20, 0, -14, -26], "mean_distance_from_Ru_to_its_6_nearest_N_Å": [2.109, 2.119, 2.13, 2.14, 2.15]}}, "uniaxial_stress_along_[1 0 0]": {"strain_%": [-1.0, 0.0, 1.0], "stress_GPa": [-6.35, 0.0, 5.67], "volume_change_per_unit_strain": 0.67, "defect": {"change_in_formation_energy_meV": [9, 0, -6], "mean_distance_from_Ru_to_its_6_nearest_N_Å": [2.125, 2.13, 2.134]}}}, "run_times": ["PBEsol relaxation, in the DFT code (128 atoms): 34 s on 32 vCPUs (Intel Xeon).", "PBEsol relaxation and search for lower states of the perfect supercell, in the DFT code (128 atoms): 64 s on 32 vCPUs (AMD EPYC).", "PBEsol relaxation and search for lower states, in the DFT code (128 atoms): 390 s on 32 vCPUs (Intel Xeon).", "PBEsol relaxations and searches for lower states under strain of the perfect supercell, in the DFT code, 3 runs (128 atoms): 137 to 483 s each on 32 vCPUs (AMD EPYC).", "PBEsol relaxations and searches for lower states under strain, in the DFT code, 3 runs (128 atoms): 441 to 1,271 s each on 32 vCPUs (AMD EPYC, Intel Xeon).", "r²SCAN relaxation and search for lower states of the perfect supercell, in the DFT code (128 atoms): 95 s on 32 vCPUs (AMD EPYC).", "r²SCAN relaxation and search for lower states, in the DFT code (128 atoms): 265 s on 32 vCPUs (AMD EPYC).", "RPBE relaxation and search for lower states of the perfect supercell, in the DFT code (128 atoms): 60 s on 32 vCPUs (AMD EPYC).", "RPBE relaxation and search for lower states, in the DFT code (128 atoms): 143 s on 32 vCPUs (AMD EPYC)."]}